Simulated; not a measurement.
{"material": "amorphous Al₅₈Si₂₅P₁₇ oxide", "family": "silicate glasses and oxynitrides", "design": {"base": "Al", "second": "P", "second_percent": 17, "third": "Si", "third_percent": 25, "fourth": null, "fourth_percent": 0, "nitrogen": 0}, "nominal_atomic_percent": {"Al": 20.75, "O": 64.22, "P": 6.08, "Si": 8.94}, "method": "One cell of this glass, which learned potentials quenched from the melt and DFT then relaxed. One cell's values scatter about the glass's. Springs kept the hot anions from pairing. So fast a quench leaves more disorder than a real glass has, and the composition may really crystallise or unmix. VASP then calculated the cells in r²SCAN+rVV10 at one k-point, without spin. A cell counts as relaxed if no force is over 0.15 eV/Å. A learned potential proposes how the ions follow a strain or a field, and directions in which it slides are pinned. That can leave one cell's modulus a fifth too high. The moduli are Voigt's averages, an upper bound. Neighbours are counted within 1.32 times the cation's usual distance to its three nearest anions, and their means are over the cations. The mean bond length averages each kind of bond's median. The formation energy is from the elements' crystals and molecules, whose runs had their own cutoff and k-meshes, with no correction. The electrons' responses are plain r²SCAN's. The spectrum is of independent electrons on a finer mesh, with the empty bands raised by HSE06's shift. Tauc's line is fitted where α is 30,000 to 200,000 per cm, and no gap is given where it ends well below the cells' lowest transitions. The index is at 633 nm, from ε∞ in a finite field, with that spectrum's dispersion.", "check_against_measurements": {"summary": "Against measurements on dense films and bulk glasses of oxides and oxynitrides, this method's mean error, and its root-mean-square error in a change, were: density 1% low and 5% (45 cases); Young's modulus 18% low and 21% (29 cases); index 1% high and 3% (34 cases); dielectric constant κ 3% low and 37% (76 cases); Tauc gap 13% low and 23% (31 cases, and 1 with no value). Over amorphous materials of all sorts, they were 1% high and 2% for 50 bond lengths, and 1% high and 13% for 53 coordination numbers. No formation energy or thermal conductivity was compared.", "properties": {"density": {"bar": "met", "least_change_taken_as_resolved": "12%"}, "Young's modulus": {"bar": "missed, with an error in a change of 21% (23% among films), against a bar of 11% and 64% for predicting no change", "least_change_taken_as_resolved": "26%"}, "refractive index": {"bar": "missed, with an error in a change of 4.1% among films, against a bar of 3.5% and 19% for predicting no change", "least_change_taken_as_resolved": "7%"}, "dielectric constant κ": {"bar": "missed, with an error in a change of 37% (45% among films), against a bar of 15% and 90% for predicting no change", "least_change_taken_as_resolved": "45%"}, "Tauc gap": {"bar": "missed, with an error in a change of 23%, against a bar of 9% and 39% for predicting no change", "least_change_taken_as_resolved": "26%"}, "mean bond length": {"bar": "missed, with an error in a change of 2.7% among films, against a bar of 2% and 22% for predicting no change", "least_change_taken_as_resolved": "4%"}, "mean coordination number": {"bar": "missed, with an error in a change of 13% (15% among films), against a bar of 10% and 69% for predicting no change", "least_change_taken_as_resolved": "17%"}}}, "atoms_in_the_cell": {"Al": 20, "O": 63, "P": 6, "Si": 9}, "density_g_per_cm3": 2.636, "youngs_modulus_gpa": 92.236, "mean_coordination": 4.2, "mean_bond_length_angstrom": 1.701, "formation_energy_ev_per_atom": -2.973, "bulk_modulus_gpa": 58.63, "shear_modulus_gpa": 37.258, "failures": [], "structure_from_the_learned_potential": {"cubic_cell_side_angstrom": 10.756, "positions_angstrom": {"Al": [[9.374, 4.846, 0.039], [8.081, 6.097, 8.179], [3.981, 8.237, 7.976], [6.362, 7.349, 3.654], [3.472, 8.327, 3.936], [10.687, 10.415, 5.723], [3.359, 3.222, 4.941], [7.598, 1.584, 6.55], [1.344, 8.144, 6.213], [7.58, 4.422, 3.533], [4.651, 8.63, 1.053], [1.11, 4.717, 6.277], [1.152, 2.602, 10.38], [9.394, 0.356, 2.754], [8.986, 6.739, 2.419], [5.911, 0.249, 10.587], [3.887, 5.903, 6.675], [3.709, 10.75, 2.432], [1.012, 4.902, 1.559], [8.95, 7.868, 5.449]], "O": [[9.726, 10.531, 4.341], [7.018, 9.614, 0.106], [10.673, 2.421, 8.998], [6.28, 2.749, 6.533], [5.609, 0.402, 8.857], [3.77, 10.057, 4.4], [8.82, 1.799, 1.881], [6.543, 1.723, 0.355], [4.274, 3.281, 1.408], [1.356, 0.886, 10.557], [2.698, 5.15, 0.89], [10.416, 8.706, 5.939], [3.202, 1.65, 5.681], [4.734, 7.171, 4.221], [9.557, 5.831, 9.284], [0.68, 9.086, 10.355], [0.412, 4.448, 10.419], [9.924, 7.147, 3.854], [2.199, 3.263, 3.675], [8.543, 7.059, 6.9], [2.905, 8.748, 9.287], [4.099, 10.335, 7.026], [7.393, 6.033, 2.842], [8.536, 8.038, 1.326], [10.491, 0.602, 7.219], [4.25, 6.506, 8.401], [5.38, 5.055, 6.76], [8.121, 3.784, 0.271], [10.399, 10.424, 1.497], [10.75, 1.911, 3.626], [10.006, 5.692, 1.419], [8.431, 1.611, 8.11], [2.881, 4.597, 6.009], [1.31, 6.811, 9.954], [5.655, 8.831, 7.926], [6.168, 8.402, 2.094], [1.74, 10.102, 6.008], [1.308, 5.761, 3.029], [3.132, 7.585, 6.537], [0.976, 3.052, 1.463], [4.545, 10.37, 0.725], [7.831, 10.218, 2.429], [0.081, 3.5, 5.725], [6.717, 3.247, 2.444], [8.628, 2.099, 5.265], [2.187, 0.834, 2.527], [0.774, 6.325, 5.666], [4.79, 7.325, 10.748], [9.779, 0.18, 9.627], [7.549, 8.166, 4.524], [0.885, 8.155, 7.981], [9.264, 4.075, 3.626], [4.937, 1.2, 2.835], [4.823, 3.57, 4.066], [3.437, 8.871, 2.268], [7.698, 4.482, 7.558], [1.139, 5.066, 7.955], [7.126, 4.713, 5.148], [6.801, 6.299, 9.347], [1.759, 8.03, 4.314], [4.796, 4.739, 10.259], [6.621, 0.06, 6.585], [2.838, 3.188, 10.105]], "P": [[7.473, 9.123, 1.484], [9.866, 1.229, 8.461], [1.462, 8.26, 9.36], [5.595, 10.332, 7.589], [3.617, 4.105, 0.286], [6.629, 4.237, 6.5]], "Si": [[7.642, 2.527, 1.151], [0.745, 6.764, 4.083], [0.457, 5.604, 9.23], [3.174, 0.076, 5.701], [5.118, 2.757, 2.73], [9.849, 2.922, 4.601], [1.404, 2.182, 2.83], [5.258, 6.232, 9.699], [0.185, 10.605, 0.044]]}}, "structure_relaxed_by_dft": {"cubic_cell_side_angstrom": 10.775, "positions_angstrom": {"Al": [[9.391, 4.866, 0.036], [8.094, 6.11, 8.191], [3.994, 8.238, 7.988], [6.377, 7.371, 3.642], [3.473, 8.346, 3.915], [10.707, 10.413, 5.752], [3.352, 3.219, 4.951], [7.597, 1.59, 6.555], [1.356, 8.146, 6.227], [7.592, 4.433, 3.531], [4.666, 8.656, 1.062], [1.102, 4.715, 6.289], [1.151, 2.62, 10.39], [9.422, 0.368, 2.773], [9.003, 6.756, 2.426], [5.93, 0.253, 10.604], [3.861, 5.867, 6.755], [3.716, 0.001, 2.426], [1.011, 4.918, 1.552], [8.974, 7.866, 5.453]], "O": [[9.758, 10.566, 4.364], [7.057, 9.658, 0.12], [10.692, 2.427, 9.008], [6.285, 2.763, 6.559], [5.608, 0.38, 8.877], [3.768, 10.07, 4.402], [8.82, 1.799, 1.9], [6.56, 1.733, 0.344], [4.27, 3.279, 1.411], [1.357, 0.904, 10.575], [2.705, 5.157, 0.9], [10.44, 8.701, 5.952], [3.203, 1.642, 5.686], [4.744, 7.205, 4.168], [9.572, 5.836, 9.288], [0.696, 9.121, 10.355], [0.415, 4.466, 10.438], [9.947, 7.149, 3.864], [2.18, 3.272, 3.696], [8.547, 7.065, 6.902], [2.918, 8.746, 9.302], [4.111, 10.332, 7.03], [7.408, 6.045, 2.836], [8.552, 8.063, 1.347], [10.534, 0.591, 7.246], [4.265, 6.508, 8.443], [5.384, 5.074, 6.754], [8.15, 3.792, 0.284], [10.413, 10.453, 1.497], [10.756, 1.921, 3.617], [10.024, 5.715, 1.416], [8.463, 1.605, 8.1], [2.874, 4.572, 6.045], [1.3, 6.835, 9.97], [5.667, 8.839, 7.936], [6.188, 8.44, 2.094], [1.745, 10.101, 6.023], [1.309, 5.771, 3.022], [3.135, 7.559, 6.569], [0.977, 3.065, 1.461], [4.566, 10.395, 0.725], [7.863, 10.237, 2.449], [0.063, 3.502, 5.739], [6.72, 3.259, 2.443], [8.624, 2.107, 5.265], [2.198, 0.851, 2.531], [0.788, 6.325, 5.669], [4.815, 7.345, 0.01], [9.798, 0.192, 9.644], [7.583, 8.164, 4.511], [0.897, 8.178, 7.994], [9.275, 4.086, 3.63], [4.953, 1.197, 2.837], [4.809, 3.571, 4.069], [3.433, 8.907, 2.256], [7.7, 4.508, 7.552], [1.15, 5.089, 7.967], [7.119, 4.697, 5.143], [6.82, 6.291, 9.377], [1.77, 8.04, 4.321], [4.806, 4.751, 10.308], [6.62, 0.068, 6.608], [2.841, 3.208, 10.122]], "P": [[7.498, 9.156, 1.498], [9.893, 1.23, 8.471], [1.469, 8.279, 9.373], [5.6, 10.341, 7.604], [3.621, 4.111, 0.296], [6.628, 4.251, 6.502]], "Si": [[7.652, 2.534, 1.158], [0.754, 6.771, 4.085], [0.455, 5.621, 9.243], [3.176, 0.066, 5.709], [5.122, 2.759, 2.733], [9.855, 2.924, 4.605], [1.398, 2.194, 2.83], [5.276, 6.239, 9.743], [0.188, 10.634, 0.042]]}}, "run_times": ["melt and quench on the learned potential PET-MAD-S 1.6 (with VASP's single points, to correct its pressure), 6 runs (98 to 103 atoms): 2,869 to 6,097 s each on 4 vCPUs (AMD EPYC, Intel Xeon).", "r²SCAN+rVV10 relaxation in VASP, 6 runs (98 to 103 atoms): 229 to 403 s each on 16 vCPUs (AMD EPYC, Intel Xeon).", "r²SCAN response to a field in VASP, 4 runs (98 to 103 atoms): 937 to 1,856 s each on 16 vCPUs (AMD EPYC).", "r²SCAN+rVV10 force constants in VASP, 4 runs (98 to 103 atoms): 522 to 948 s each on 16 vCPUs (AMD EPYC, Intel Xeon).", "r²SCAN+rVV10 elastic constants in VASP, 6 runs (98 to 103 atoms): 770 to 1,216 s each on 16 vCPUs (AMD EPYC, Intel Xeon).", "HSE06 levels in VASP, 4 runs (98 to 103 atoms): 90 to 181 s each on 16 vCPUs (AMD EPYC, Intel Xeon).", "r²SCAN optical spectrum in VASP, 4 runs (98 to 103 atoms): 374 to 911 s each on 16 vCPUs (AMD EPYC, Intel Xeon)."]}